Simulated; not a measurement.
{"formula": "LaLuO3", "space_group": "Pnma", "property": "electronic permittivity and Born charges", "method": {"name": "HSE06 perturbation theory, with the ions held, on the structure from r²SCAN", "program": "dft", "known_error": "In our tests of HSE06 on 19 crystals without moments, the electronic permittivity was typically 2% from the measured one, and at worst 35% too low."}, "notes": ["The indices and the reflectance, at normal incidence, hold well below the gap and above the vibrations, and the polarisability is by Clausius and Mossotti's relation. A single permittivity is a mean over directions, and the single index and the reflectance follow from the mean electronic permittivity. The principal indices are listed lowest first, and the birefringence is their spread.", "Tensors have x along a and y in the plane of a and b, and a Born tensor is that of the atom at its site's listed position, with a row for each direction of the field. An element's sites are numbered in the structure's order.", "The structure's stability wasn't tested in HSE06.", "The remaining notes are on the crystal's structure and ground state.", "The gap in r²SCAN is typically 20 to 30% too narrow, by our tests."], "values": {"electronic_permittivity": 4.08, "refractive_index": 2.02, "principal_refractive_indices": [1.992, 2.026, 2.041], "birefringence": 0.049, "reflectance_below_the_gap": 0.114, "electronic_polarisability_Å3_per_formula_unit": 8.85, "electronic_permittivity_tensor": [[4.1, 0, 0], [0, 3.97, 0], [0, 0, 4.17]], "born_charges_e": [{"site": "La", "mean": 4.08, "tensor": [[4.16, 0, 0.14], [0, 3.76, 0], [0.33, 0, 4.33]]}, {"site": "Lu", "mean": 3.76, "tensor": [[3.77, -0.16, 0.19], [-0.1, 3.72, 0.21], [0.08, 0.06, 3.8]]}, {"site": "O1", "mean": -2.64, "tensor": [[-2.26, 0, -0.42], [0, -2.86, 0], [-0.45, 0, -2.8]]}, {"site": "O2", "mean": -2.6, "tensor": [[-2.83, 0.24, 0.26], [0.3, -2.31, 0.1], [0.24, 0.08, -2.66]]}]}, "structure": {"cell": {"a": 6.007, "b": 8.373, "c": 5.819}, "sites": [["La", "4c", 0.049, 0.25, 0.4856], ["Lu", "4a", 0, 0, 0], ["O", "4c", 0.4496, 0.25, 0.6199], ["O", "8d", 0.1964, 0.5637, 0.6947]], "relaxed_in": "r²SCAN", "starting_structure": "a calculated one from the Materials Project"}, "ground_state": {"method": "r²SCAN", "program": "dft", "energy_above_hull_meV_per_atom": 0, "magnetic_order": "none"}, "notes_on_the_results": {"notes": ["The field's k-mesh was a little too coarse. So the response is corrected by two thirds of the change that r²SCAN shows from that mesh to a converged one, since HSE06's electronic permittivity changed by about that share in our tests. Uncorrected, its mean is 4.03."]}, "run_times": {"this_property": ["HSE06 single point (20 atoms, 8 k-points): 1.8 min on 16 vCPUs (Intel Xeon).", "HSE06 DFPT permittivity and Born charges with their ground state (20 atoms, 8 k-points): 5.6 min on 16 vCPUs (AMD EPYC).", "r²SCAN DFPT permittivity and Born charges with their ground state (20 atoms, 8 k-points): 75 s on 4 vCPUs (AMD EPYC).", "r²SCAN DFPT permittivity and Born charges with their ground state (20 atoms, 36 k-points, 144-point k-mesh for the field's response in a reduced basis): 2.5 min on 16 vCPUs (AMD EPYC).", "Together these used 2.7 vCPU-hours."]}}